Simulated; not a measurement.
{"formula": "Na2TeBr6", "space_group": "R-3", "property": "phonon spectrum", "method": {"name": "harmonic phonons by finite displacements in r²SCAN+rVV10", "program": "The DFT code for the forces and phonopy 4.13 for the interpolation, with our own scripts for the force constants and sums", "known_error": "In our tests of r²SCAN on insulators without moments, the highest optical frequency at Γ, without any longitudinal shift, was typically 1.3% from the measured one (91 crystals) and the entropy at 298 K 1.2% (62), with nine in ten within about 6 and 4%, but one soft polar mode was 30% too low."}, "notes": ["The force constants are from frozen waves at 4 distinct wavevectors, on a superlattice that is at least 14 Å across.", "The LO–TO splitting is from Born charges and ε∞ found by perturbation theory with r²SCAN.", "The optical frequencies at Γ are without the shift of the longitudinal modes.", "The sums over the modes are given whether or not the crystal survives to each temperature, and leave out anharmonicity and thermal expansion.", "An instability between the calculated wavevectors could be missed, as could a weak one to a uniform strain.", "The Debye temperature is that of a Debye spectrum with the same mean frequency, and can lie far from the usual one, which rests on the sound waves.", "The dispersion's lines are in the reciprocal axes of the conventional cell, and run from Γ up to the wave that doubles the primitive cell. A point with * is interpolated, which is least sure for the lowest branches, and can make a real mode imaginary. At ζ = 0 the longitudinal modes have their shift for that direction.", "Wavevectors q are in the reciprocal axes of the conventional cell.", "The values leave out spin–orbit coupling.", "The remaining notes are on the crystal's structure and ground state.", "The gap of a halide in r²SCAN+rVV10 is typically 25 to 35% too narrow, by our tests.", "With spin–orbit coupling a gap in r²SCAN+rVV10 is usually too narrow, so it needn't be nearer the real one than the gap without."], "values": {"has_imaginary_modes": false, "highest_frequency_cm-1": 232, "optical_frequencies_at_gamma_cm-1": [35, 67, 69, 69, 73, 73, 85, 89, 89, 89, 89, 104, 124, 142, 145, 145, 152, 152, 166, 174, 174, 182, 182, 203], "highest_longitudinal_frequency_at_gamma_cm-1": 232, "frequencies_at_zone_boundary_cm-1": {"q = (0, 0, 3/2)": [23, 23, 27, 41, 63, 63, 63, 76, 76, 86, 86, 87, 89, 89, 100, 126, 141, 145, 145, 152, 152, 165, 174, 174, 180, 180, 232], "q = (0, 1/2, 1)": [28, 33, 40, 53, 53, 57, 64, 64, 78, 81, 82, 82, 89, 97, 100, 134, 141, 146, 149, 154, 155, 163, 165, 184, 190, 203, 210], "q = (1/2, 0, 1/2)": [30, 30, 38, 50, 51, 54, 61, 65, 80, 81, 82, 85, 89, 97, 102, 134, 141, 147, 148, 154, 155, 163, 165, 180, 188, 204, 215]}, "dispersion_cm-1": {"(ζ, 0, 0)": {"ζ = 0": [0, 0, 0, 35, 67, 69, 69, 73, 75, 85, 89, 89, 89, 90, 104, 124, 142, 145, 145, 152, 166, 174, 174, 177, 182, 203, 217], "ζ = 3/4*": [27, 30, 36, 41, 50, 64, 69, 70, 78, 80, 82, 87, 90, 94, 100, 133, 137, 144, 145, 154, 162, 165, 166, 171, 193, 197, 217], "ζ = 3/2": [28, 33, 40, 53, 53, 57, 64, 64, 78, 81, 82, 82, 89, 97, 100, 134, 141, 146, 149, 154, 155, 163, 165, 184, 190, 203, 210]}, "(ζ, ζ, 0)": {"ζ = 0": [0, 0, 0, 35, 67, 69, 69, 73, 75, 85, 89, 89, 89, 90, 104, 124, 142, 145, 145, 152, 166, 174, 174, 177, 182, 203, 217], "ζ = 1/3*": [30, 39, 41, 45, 48, 50, 67, 69, 71, 82, 84, 88, 89, 98, 100, 137, 139, 150, 151, 155, 157, 157, 165, 168, 196, 206, 212], "ζ = 1/2": [28, 33, 40, 53, 53, 57, 64, 64, 78, 81, 82, 82, 89, 97, 100, 134, 141, 146, 149, 154, 155, 163, 165, 184, 190, 203, 210]}, "(0, 0, ζ)": {"ζ = 0": [0, 0, 0, 35, 68, 69, 69, 73, 73, 85, 89, 89, 89, 89, 104, 127, 142, 145, 145, 152, 152, 166, 174, 174, 182, 182, 232], "ζ = 3/4*": [15, 15, 26, 33, 65, 65, 66, 77, 77, 85, 85, 86, 90, 90, 102, 126, 142, 145, 145, 152, 152, 165, 174, 174, 181, 181, 232], "ζ = 3/2": [23, 23, 27, 41, 63, 63, 63, 76, 76, 86, 86, 87, 89, 89, 100, 126, 141, 145, 145, 152, 152, 165, 174, 174, 180, 180, 232]}}, "density_of_states": {"bin_width_cm-1": 20, "percent_of_modes": [1, 10, 9, 14, 19, 2, 6, 16, 10, 6, 6, 1]}, "mean_frequency_cm-1": 111, "mean_frequency_by_element_cm-1": {"Na": 148, "Te": 136, "Br": 94}, "debye_temperature_of_the_mean_frequency_K": 212, "widest_gap_cm-1": 20, "branch_groups": [{"branches": 15, "range_cm-1": [0, 104], "kinetic_energy_percent": {"Br": 87}}, {"branches": 12, "range_cm-1": [124, 232], "kinetic_energy_percent": {"Na": 43, "Br": 41, "Te": 16}}], "zero_point_energy_meV_per_atom": 20.6, "vibrational_free_energy_meV_per_atom": {"50 K": 19, "100 K": 11, "200 K": -18, "298 K": -59, "600 K": -229, "1000 K": -515}, "vibrational_entropy_J_per_K_mol_atoms": {"50 K": 8.8, "100 K": 20.1, "200 K": 35.3, "298 K": 44.9, "600 K": 62.0, "1000 K": 74.7}, "isochoric_heat_capacity_J_per_K_mol_atoms": {"50 K": 12.5, "100 K": 19.8, "200 K": 23.4, "298 K": 24.2, "600 K": 24.8, "1000 K": 24.9}, "isochoric_specific_heat_at_298_K_J_per_g_K": 0.334, "mean_on_site_force_constant_N_per_m": {"Na": 32, "Te": 176, "Br": 52}, "rms_displacement_along_one_axis_at_298_K_Å": {"Na": 0.199, "Te": 0.141, "Br": 0.172}, "rms_displacement_along_one_axis_at_0_K_Å": {"Na": 0.079, "Te": 0.041, "Br": 0.055}, "rms_displacement_by_axis_at_298_K_Å": {"Na": {"c": 0.25, "perpendicular to c": 0.168}, "Te": {"c": 0.146, "perpendicular to c": 0.139}, "Br": {"c": 0.169, "perpendicular to c": 0.174}}}, "structure": {"cell": {"a": 7.161, "c": 18.58}, "sites": [["Na", "6c", 0, 0, 0.3254], ["Te", "3a", 0, 0, 0], ["Br", "18f", 0.0164, 0.3187, 0.0851]], "relaxed_in": "r²SCAN+rVV10", "starting_structure": "a calculated one, made by putting other elements into a structure from the Materials Project or the Crystallography Open Database and relaxing it with the learned potential PET-OMat"}, "ground_state": {"method": "r²SCAN+rVV10", "program": "dft", "energy_above_hull_meV_per_atom": 0, "magnetic_order": "none"}, "notes_on_the_results": {"notes": ["The zone's boundary is listed only where a wave doubles the cell. The softest mode there has 71% of its kinetic energy on Br and 22% on Te, and moves the atoms mostly perpendicular to c."]}, "run_times": {"this_property": ["r²SCAN+rVV10 single point, 11 runs (9 atoms, 4×4×4 k-mesh): 14 to 38 s each on 4 vCPUs (Intel Xeon), summing to 5.3 min.", "r²SCAN+rVV10 single point, 35 runs (18 atoms, 32 k-points): 11 to 23 s each on 16 vCPUs (Intel Xeon), summing to 9.0 min.", "r²SCAN DFPT permittivity and Born charges with their ground state (9 atoms, 4×4×4 k-mesh, further k-points of its own for the field's response): 14 s on 16 vCPUs (Intel Xeon).", "phonopy, phonon spectrum and thermal properties from given force constants (9 atoms): 5 s on 4 vCPUs (AMD EPYC).", "phonopy, phonon density of states from given force constants (9 atoms): 3 s on 4 vCPUs (AMD EPYC).", "phonopy, phonon dispersion from given force constants (9 atoms): 2 s on 4 vCPUs (AMD EPYC).", "Together these used 2.8 vCPU-hours."]}}